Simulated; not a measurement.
{"material": "amorphous SiO₂/largely crystalline HfO₂ with an oxide layer of 75% Nb and 25% Y", "family": "dipole layers between amorphous silica and largely crystalline hafnia", "design": {"dopant": "Y", "codopant": "Nb", "share": 75}, "added_cations_1e14_per_cm2": {"Nb": 5.44, "Y": 1.81}, "method": "Learned potentials made this structure. NEP89 quenched the two films, and PET-MAD relaxed them, and then, with every mass set to 25 u, melted the middle of the stack at 5000 K, held it at 3200 K for 4.5 ps, cooled it to 1400 K in 9 ps and then to 100 K, and relaxed it. r²SCAN at 500 eV (PAW, Γ point, dipole correction) then relaxed it for up to 12 steps, towards 0.12 eV/Å. Atoms tagged 0 stayed where the potentials put them, and those tagged 2 moved as one body. The undoped stacks' and crystalline oxides' values were calculated beforehand in the DFT code, with the same PAW files. A threshold shift is the vacuum step of a blank, which is the same stack with a layer of HfO₂, less this stack's.", "check_against_measurements": "This method missed its check: for six elements, differences between mean shifts were 0.32 V off, where 0.25 was allowed and predicting no change gives 0.44. That supports a large change's direction, and not its size. The other quantities are unchecked. No measured shift was compared for Nb. Measured with Y alone, in other stacks: −0.14 V for 0.1 nm of its oxide, and −0.22 V for 0.7 nm (Zheng et al., IEEE Transactions on Electron Devices, 2022).", "limits": "There is no silicon channel, gate metal or fixed charge, and the layer was put at the interface by hand. The potentials have no explicit long-range electrostatics. PET-MAD's energies favour large dipoles more than r²SCAN's do, so it probably exaggerates differences between layers. The slab's free faces can set its gap. The melt's height is fixed by an assumed volume for each oxide, which the added thickness mostly repeats.", "note": "This is one small glass. Its step scatters from glass to glass by 0.6 to 1.2 V, depending on the layer, so only the mean of many is a prediction. A state's shares are as the DFT code divides it among the atoms, and another division would give other shares.", "zero_of_the_shifts": "The blank only adds HfO₂ to HfO₂, which should shift nothing, yet its vacuum step lies 0.26 ± 0.05 V from that of the stack with no layer, for an unknown cause. So the zero of these shifts is unsure by about that much, and those from the blank were mostly more negative than the measured ones. This layer's mean shift is negative from the blank and positive from the stack with no layer, so the calculation doesn't show which way it moves a threshold.", "threshold_shift_of_all_cells_V": {"mean": -0.268, "standard_error": 0.062, "cells": 126, "mean_from_the_stack_with_no_layer": 0.007}, "r2SCAN": {"vacuum_step_hafnia_less_silica_eV": -1.04, "slab_gap_eV": 3.269, "highest_filled_state_shares": {"Si": 0.0, "O": 0.96, "Hf": 0.04, "Nb": 0.0, "Y": 0.0}, "lowest_empty_state_shares": {"Si": 0.0, "O": 0.32, "Hf": 0.06, "Nb": 0.62, "Y": 0.0}, "threshold_shift_V": -0.755, "largest_force_left_eV_per_angstrom": 0.389, "dopants": {"Nb": {"effective_coordination_number": 4.99, "oxygen_bond_angstrom": 1.94, "share_of_its_oxygens_on_Si": 0.11, "share_of_its_oxygens_on_Hf": 0.81}, "Y": {"effective_coordination_number": 5.17, "oxygen_bond_angstrom": 2.254, "share_of_its_oxygens_on_Si": 0.36, "share_of_its_oxygens_on_Hf": 0.55}}, "Si_O_Si_bridges": 44, "oxygens_on_one_Si": 8, "O_O_bonds": 0}, "structure_from_the_learned_potentials": {"cell_angstrom": [10.5, 10.5, 30.0], "elements": "Si O O Si O O Si O O O O O O O O O O O Si Si O Si O O O O Si Si O O Si O O Si Si O Si O Si Si O O O O Si Si O O O O O O O Si Si O O O Si Si Si O O Si O O O Si O O O Si O O O O Hf O O O O Hf O O O O Hf O O O O O O Hf O Hf O O Hf O O O O Hf Hf Hf Hf Hf O Hf Hf Hf Hf O Hf Hf Hf O Hf O O O O Hf O Hf O O O O O O O O O O Hf O O Hf O Hf O O O Nb Y O O Y O O Nb O Nb O O O O O O O O O Nb O Nb O Nb O", "tags": "00100110100011011001000010011011101100100111100001101101110010010111010111121121111211222212122221221222112121112122112211122111221212221122211211111111111111111111111111", "positions_angstrom": [[9.808, 4.388, 6.277], [6.827, 3.411, 8.071], [9.033, 9.207, 12.249], [0.954, 9.727, 6.725], [6.502, 7.398, 5.729], [5.044, 6.852, 10.033], [3.035, 4.493, 9.438], [2.878, 5.903, 8.633], [8.448, 7.619, 10.097], [0.759, 0.532, 5.739], [5.803, 4.938, 6.281], [9.678, 7.114, 7.733], [3.694, 5.088, 13.572], [4.316, 0.635, 12.25], [9.866, 4.404, 7.892], [2.977, 8.321, 9.513], [2.886, 2.917, 13.928], [4.779, 7.23, 7.566], [6.358, 0.833, 6.713], [2.932, 3.92, 12.571], [8.28, 4.0, 5.883], [10.03, 7.358, 6.169], [0.396, 3.266, 5.784], [7.738, 0.859, 7.611], [6.233, 4.469, 10.37], [0.888, 8.255, 6.043], [6.811, 3.658, 6.475], [9.535, 8.068, 11.235], [2.176, 9.305, 11.981], [4.859, 0.7, 7.429], [0.057, 4.063, 9.318], [1.985, 6.812, 11.416], [8.464, 3.388, 13.743], [3.263, 0.778, 7.863], [5.798, 3.291, 9.347], [3.658, 4.952, 11.013], [3.914, 7.117, 8.909], [10.159, 9.804, 7.747], [9.206, 1.681, 10.978], [6.037, 6.415, 6.924], [4.265, 3.652, 8.89], [6.005, 2.316, 13.652], [5.507, 1.936, 10.186], [1.652, 3.709, 9.262], [5.261, 5.586, 10.992], [0.844, 1.93, 6.59], [7.196, 6.24, 8.083], [6.655, 10.052, 5.732], [10.175, 5.834, 5.603], [3.13, 2.727, 11.424], [0.059, 5.419, 10.2], [2.39, 1.992, 7.152], [0.349, 8.516, 10.35], [4.064, 1.456, 10.881], [7.415, 8.677, 6.126], [10.408, 10.046, 14.446], [9.841, 2.968, 10.246], [3.269, 0.873, 9.524], [9.21, 0.554, 8.258], [8.287, 7.394, 8.501], [0.699, 5.856, 11.613], [6.299, 2.237, 5.868], [8.869, 8.301, 5.482], [1.909, 8.306, 10.744], [10.222, 1.77, 7.789], [10.004, 6.791, 12.212], [9.05, 0.521, 9.848], [7.546, 2.172, 13.244], [7.6, 8.695, 7.768], [1.288, 4.555, 12.488], [2.43, 9.941, 7.393], [9.455, 10.466, 13.234], [5.852, 1.008, 18.405], [9.757, 5.761, 15.443], [6.309, 4.83, 20.921], [6.258, 8.992, 24.507], [5.375, 2.804, 17.588], [2.307, 7.924, 20.423], [2.76, 8.995, 24.509], [1.244, 6.176, 18.318], [1.577, 7.751, 14.84], [5.286, 6.558, 14.129], [7.18, 7.174, 14.475], [4.504, 6.589, 22.505], [7.159, 2.782, 16.641], [2.768, 0.011, 20.826], [4.502, 2.592, 24.081], [9.756, 6.553, 24.466], [1.006, 9.314, 22.696], [2.756, 3.74, 24.518], [9.772, 5.113, 20.806], [6.254, 1.299, 24.452], [3.868, 4.364, 17.578], [2.756, 10.429, 22.976], [0.998, 1.344, 22.496], [6.258, 10.43, 22.979], [4.502, 1.339, 22.495], [7.837, 6.528, 19.481], [9.757, 10.433, 22.982], [9.758, 8.997, 24.514], [9.684, 10.442, 20.834], [4.507, 9.312, 22.69], [8.007, 1.343, 22.5], [4.508, 7.846, 24.086], [4.501, 1.189, 14.292], [8.046, 0.796, 20.037], [1.004, 2.591, 24.086], [1.07, 6.488, 16.373], [6.251, 3.74, 24.509], [6.117, 9.686, 17.332], [4.521, 4.578, 20.053], [1.047, 6.312, 20.239], [8.009, 7.846, 24.086], [6.289, 0.372, 20.953], [6.254, 5.18, 22.985], [2.755, 5.181, 22.991], [4.394, 7.998, 20.519], [7.644, 9.456, 19.184], [1.007, 7.848, 24.091], [9.754, 1.301, 24.456], [5.23, 7.904, 16.973], [5.437, 0.107, 15.736], [6.074, 4.531, 18.476], [9.756, 5.183, 22.992], [8.009, 6.592, 22.504], [8.098, 8.116, 20.584], [10.085, 7.862, 16.719], [0.909, 9.952, 18.318], [8.007, 4.066, 22.699], [8.01, 9.314, 22.693], [10.202, 7.89, 20.355], [2.756, 6.552, 24.462], [4.648, 9.434, 19.174], [2.752, 1.298, 24.447], [1.005, 4.067, 22.704], [6.259, 6.55, 24.456], [4.541, 0.753, 20.151], [4.547, 6.484, 19.21], [4.502, 4.063, 22.694], [8.004, 2.594, 24.086], [9.754, 3.742, 24.518], [0.997, 9.543, 20.154], [7.862, 9.039, 16.464], [1.002, 6.594, 22.508], [9.078, 4.491, 18.232], [3.43, 4.278, 15.495], [9.994, 10.041, 16.662], [2.803, 0.026, 14.713], [5.412, 5.042, 15.569], [10.329, 3.848, 14.458], [8.119, 0.714, 13.81], [7.191, 6.27, 17.018], [2.511, 8.976, 13.844], [4.296, 2.656, 19.545], [8.773, 2.763, 17.478], [4.196, 8.18, 13.812], [5.862, 6.036, 12.368], [10.022, 2.473, 16.165], [1.584, 4.547, 15.726], [8.934, 0.977, 18.136], [7.923, 2.775, 19.644], [6.221, 8.072, 21.15], [10.132, 1.096, 12.198], [3.42, 6.277, 16.098], [8.12, 4.755, 19.899], [7.782, 2.069, 11.611], [8.337, 7.145, 15.947], [4.205, 2.509, 15.963], [5.142, 6.069, 17.309], [2.731, 5.158, 20.829]]}, "structure_after_r2SCAN": {"cell_angstrom": [10.5, 10.5, 30.0], "elements": "Si O O Si O O Si O O O O O O O O O O O Si Si O Si O O O O Si Si O O Si O O Si Si O Si O Si Si O O O O Si Si O O O O O O O Si Si O O O Si Si Si O O Si O O O Si O O O Si O O O O Hf O O O O Hf O O O O Hf O O O O O O Hf O Hf O O Hf O O O O Hf Hf Hf Hf Hf O Hf Hf Hf Hf O Hf Hf Hf O Hf O O O O Hf O Hf O O O O O O O O O O Hf O O Hf O Hf O O O Nb Y O O Y O O Nb O Nb O O O O O O O O O Nb O Nb O Nb O", "tags": "00100110100011011001000010011011101100100111100001101101110010010111010111121121111211222212122221221222112121112122112211122111221212221122211211111111111111111111111111", "positions_angstrom": [[9.808, 4.388, 6.277], [6.827, 3.411, 8.071], [9.069, 9.251, 12.113], [0.954, 9.727, 6.725], [6.502, 7.398, 5.729], [5.024, 6.789, 10.02], [3.025, 4.489, 9.407], [2.878, 5.903, 8.633], [8.433, 7.608, 10.087], [0.759, 0.532, 5.739], [5.803, 4.938, 6.281], [9.678, 7.114, 7.733], [3.738, 4.814, 13.488], [4.497, 0.434, 12.094], [9.866, 4.404, 7.892], [3.003, 8.332, 9.508], [2.443, 2.894, 13.809], [4.779, 7.23, 7.566], [6.358, 0.833, 6.713], [2.864, 3.828, 12.461], [8.28, 4.0, 5.883], [10.03, 7.358, 6.169], [0.396, 3.266, 5.784], [7.738, 0.859, 7.611], [6.188, 4.436, 10.43], [0.888, 8.255, 6.043], [6.811, 3.658, 6.475], [9.565, 8.067, 11.156], [2.124, 9.359, 11.941], [4.859, 0.7, 7.429], [0.062, 4.095, 9.309], [2.004, 6.852, 11.432], [8.639, 3.285, 13.762], [3.263, 0.778, 7.863], [5.8, 3.295, 9.345], [3.583, 4.896, 10.983], [3.914, 7.117, 8.909], [10.159, 9.804, 7.747], [9.269, 1.695, 10.949], [6.037, 6.415, 6.924], [4.265, 3.652, 8.89], [6.168, 2.106, 13.638], [5.566, 1.89, 10.106], [1.647, 3.691, 9.266], [5.194, 5.556, 11.028], [0.844, 1.93, 6.59], [7.196, 6.24, 8.083], [6.655, 10.052, 5.732], [10.175, 5.834, 5.603], [3.251, 2.602, 11.437], [0.081, 5.487, 10.129], [2.39, 1.992, 7.152], [0.371, 8.485, 10.256], [4.16, 1.363, 10.822], [7.415, 8.677, 6.126], [10.709, 9.861, 14.137], [9.817, 3.026, 10.241], [3.286, 0.836, 9.506], [9.21, 0.554, 8.258], [8.287, 7.394, 8.501], [0.71, 5.888, 11.557], [6.299, 2.237, 5.868], [8.869, 8.301, 5.482], [1.923, 8.332, 10.724], [10.222, 1.77, 7.789], [10.025, 6.828, 12.165], [9.092, 0.526, 9.844], [7.72, 2.079, 13.283], [7.6, 8.695, 7.768], [1.275, 4.538, 12.322], [2.43, 9.941, 7.393], [9.642, 10.425, 13.089], [6.12, 0.49, 18.122], [10.066, 5.541, 14.964], [6.386, 4.233, 20.543], [6.373, 8.413, 24.141], [5.563, 2.237, 17.214], [2.448, 7.366, 20.158], [2.874, 8.416, 24.143], [1.404, 5.779, 18.065], [1.64, 7.932, 15.135], [5.131, 6.548, 14.216], [7.172, 6.896, 14.314], [4.619, 6.01, 22.139], [7.354, 2.221, 16.315], [2.922, -0.557, 20.469], [4.617, 2.013, 23.715], [9.871, 5.974, 24.1], [1.121, 8.735, 22.33], [2.871, 3.161, 24.153], [9.887, 4.561, 20.462], [6.368, 0.72, 24.086], [4.14, 3.964, 17.371], [2.871, 9.85, 22.61], [1.113, 0.765, 22.13], [6.373, 9.851, 22.613], [4.617, 0.76, 22.13], [7.906, 5.974, 19.143], [9.872, 9.854, 22.616], [9.873, 8.418, 24.148], [9.782, 9.864, 20.477], [4.622, 8.733, 22.324], [8.121, 0.764, 22.134], [4.623, 7.267, 23.72], [4.824, 0.742, 14.128], [8.153, 0.254, 19.689], [1.118, 2.013, 23.72], [1.218, 6.193, 16.177], [6.366, 3.161, 24.143], [6.39, 9.126, 17.08], [4.587, 4.038, 19.613], [1.147, 5.765, 19.956], [8.124, 7.267, 23.72], [6.401, -0.203, 20.601], [6.369, 4.601, 22.619], [2.87, 4.602, 22.626], [4.525, 7.469, 20.163], [7.753, 8.883, 18.804], [1.122, 7.269, 23.725], [9.869, 0.722, 24.091], [5.52, 7.343, 16.5], [5.685, -0.3, 15.545], [6.379, 3.925, 18.138], [9.871, 4.604, 22.626], [8.124, 6.013, 22.138], [8.213, 7.558, 20.235], [10.092, 7.365, 16.668], [1.13, 9.411, 18.046], [8.122, 3.487, 22.333], [8.125, 8.736, 22.328], [10.315, 7.338, 20.046], [2.871, 5.974, 24.096], [4.813, 8.893, 18.795], [2.867, 0.719, 24.081], [1.12, 3.488, 22.338], [6.374, 5.971, 24.091], [4.677, 0.213, 19.785], [4.781, 5.978, 18.874], [4.616, 3.484, 22.328], [8.119, 2.015, 23.72], [9.868, 3.164, 24.152], [1.134, 8.981, 19.872], [8.078, 8.644, 16.083], [1.117, 6.015, 22.142], [9.239, 3.942, 17.916], [3.404, 3.966, 15.318], [10.239, 9.528, 16.416], [2.903, 0.095, 14.609], [5.491, 4.72, 15.342], [10.656, 3.428, 14.273], [8.381, 0.633, 13.826], [7.536, 5.69, 16.698], [2.365, 9.055, 13.845], [4.437, 2.093, 19.12], [8.97, 2.214, 17.175], [4.043, 8.163, 13.766], [5.687, 6.087, 12.404], [10.254, 1.954, 15.908], [1.625, 4.146, 15.867], [9.128, 0.421, 17.832], [8.115, 2.221, 19.331], [6.346, 7.537, 20.834], [10.28, 1.132, 12.125], [3.416, 5.931, 15.741], [8.214, 4.194, 19.568], [7.861, 1.975, 11.643], [8.533, 6.702, 15.564], [4.334, 2.186, 15.595], [5.584, 5.498, 17.058], [2.848, 4.577, 20.457]]}, "run_times": ["melt and quench of 2 cells with the learned potential PET-MAD, 64 runs (170 atoms): 3,307 to 7,091 s each on 4 vCPUs (AMD EPYC, Intel Xeon).", "r²SCAN relaxation, 127 runs (170 atoms): 112 to 1,051 s each on 16 vCPUs (AMD EPYC, Intel Xeon).", "HSE06 single point, 4 runs (170 atoms): 429 to 949 s each on 16 vCPUs (AMD EPYC, Intel Xeon)."]}